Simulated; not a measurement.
{"formula": "La3CoGa3Ge2", "space_group": "P-62m", "property": "plasma frequency and Fermi velocity", "method": {"name": "r²SCAN", "program": "The DFT code and BoltzTraP2 26.3.1", "known_error": "In our tests on 28 metals, its plasma frequencies missed the measured ones by 13% in the median and were mostly too high, most of all in the magnets Fe and FeSn, at 1.7 and 2.6 times the measured."}, "notes": ["BoltzTraP2 interpolated the bands from 231 irreducible k-points. The sums over the Fermi surface are at 300 K, without spin–orbit coupling. The plasma frequency is Drude's, unscreened. All electrons are taken to have one mean free path λ, which isn't calculated. Correlations that make electrons heavier are left out.", "These are the figures of the magnetic order that is given, and can change much with that order.", "The remaining notes are on the crystal's structure and ground state.", "r²SCAN puts the magnetic metals Cr, Fe and Co too low in energy beside many of their compounds, so one that has been made can seem unstable, most of all where that element is among its competing phases.", "r²SCAN can give a metal moments that are too large, or that the real one lacks, and can choose the wrong order."], "structure": {"cell": {"a": 7.287, "c": 4.333}, "sites": [["La", "3f", 0.3948, 0, 0], ["Co", "1a", 0, 0, 0], ["Ga", "3g", 0.7834, 0, 0.5], ["Ge", "2d", "1/3", "2/3", 0.5]], "relaxed_in": "r²SCAN", "starting_structure": "a calculated one from the Alexandria database"}, "values": {"plasma_frequency_eV": 2.5, "rms_fermi_velocity_1e5_m_per_s": 3.75, "resistivity_times_mean_free_path_1e-16_ohm_m2": 31.1, "lowest_plasma_frequency_eV": 2.24, "highest_plasma_frequency_eV": 2.94, "resistivity_times_mean_free_path_along_best_axis_1e-16_ohm_m2": 21.0, "resistivity_times_mean_free_path_along_worst_axis_1e-16_ohm_m2": 40.9, "spin_polarisation_of_current_percent": 36}, "ground_state": {"method": "r²SCAN", "program": "dft", "energy_above_hull_meV_per_atom": 105, "magnetic_order": "ferromagnetic"}, "notes_on_the_results": {"notes": ["The plasma frequency is 2.24 eV in the ab plane and 2.94 along c, with a root mean square of 2.50.", "The resistivity times λ is 40.9 × 10⁻¹⁶ Ω m² in the ab plane and 21.0 along c, with a harmonic mean of 31.1.", "The mean plasma frequency is 2.06 eV for the majority spin and 1.41 eV for the minority spin, which add in squares. In these sums the two spins have 0.22 and 0.16 states per eV and atom, with root-mean-square velocities of 4.07 and 3.26 × 10⁵ m/s. With one relaxation time, the current's spin polarisation is 36%, in favour of the majority spin."]}, "run_times": {"this_property": ["r²SCAN single point with band energies, 5 runs (9 atoms, 588 k-points, spin-polarised): from 30 s (bands at 96 k-points) to 54 s (bands at 320 k-points) on 16 vCPUs, summing to 3.2 min.", "BoltzTraP2, band interpolation and Boltzmann transport, 3 runs (9 atoms): from 4 s (10 bands, 48 irreducible k-points) to 6 s (11 bands, 231 irreducible k-points) on 4 vCPUs (AMD EPYC), summing to 15 s.", "Together these used 52 vCPU-minutes."]}}